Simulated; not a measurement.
{"formula": "Li3La3InSi2", "space_group": "P-62m", "property": "optical response and colour of a metal", "method": {"name": "r²SCAN", "program": "dft", "known_error": "In our tests on 21 metals, its reflectance near 633 nm missed the measured one by 4 percentage points in the median, but by 19 to 28 in copper, TiN and AuAl₂, and in an earlier test by 38 in VN."}, "notes": ["The spectrum is that of independent particles, without local fields or spin–orbit coupling. The free electrons' damping isn't calculated, but taken as 0.1 eV. The transitions between bands are smeared by 0.1 eV, and their lifetimes, which would smooth peaks and dips, are left out.", "A reflectance is a flat surface's at normal incidence, and the colour is that of its mirror reflection in daylight. They and ε are means over polarisations. The film is free-standing and has that mean ε, and the sunlight is AM1.5G. The sphere is far smaller than the wavelength, and a value for a range is a mean over photon energy.", "r²SCAN misplaces the f levels of La, so the transitions from or to them are unreliable.", "The lowest plasmon is taken as the first energy at which ε₁ rises through zero with an ε₂ under 2, or under 5 if that zero is sharp. The strongest peak of energy loss can lie far higher. Over 8 eV ε₁ often grazes zero, so the plasmon can be many eV wide, and another zero could have counted. Its energy hasn't been tested against measurement."], "values": {"unscreened_plasma_energy_of_free_electrons_eV": 2.15, "least_unscreened_plasma_energy_over_polarisations_eV": 1.33, "polarisation_of_plasmon_and_onset": "along c", "lowest_plasmon_eV": 12.27, "interband_onset_eV": null, "reflectance_percent": {"450 nm": 53, "550 nm": 53, "633 nm": 50, "650 nm": 51}, "permittivity_at_633_nm": {"ε1": 4.4, "ε2": 20}, "interband_ε2": {"0.5 eV": 19, "0.75 eV": 14, "1 eV": 14, "1.25 eV": 20, "1.5 eV": 20, "2 eV": 20, "3 eV": 11, "5 eV": 4.2}, "colour_CIELAB": {"L*": 78, "a*": -3, "b*": -1, "C*": 3}, "sunlight_absorbed_by_an_opaque_piece_percent": 49, "daylight_through_a_10_nm_film_percent": 22, "width_of_hyperbolic_range_eV": 0.0, "absorption_of_a_small_sphere_in_water_um2_per_um3": {"400 to 700 nm": 16, "700 to 1350 nm": 4.6}, "mean_interband_ε2_from_800_to_2500_nm": 17}, "structure": {"cell": {"a": 7.707, "c": 4.379}, "sites": [["Li", "3f", 0.2533, 0, 0], ["La", "3g", 0.5668, 0, 0.5], ["In", "1b", 0, 0, 0.5], ["Si", "2c", "1/3", "2/3", 0]], "relaxed_in": "r²SCAN", "starting_structure": "a guess, made by putting other elements into another crystal's structure, and relaxing or resizing it with learned potentials"}, "ground_state": {"method": "r²SCAN", "program": "dft", "energy_above_hull_meV_per_atom": 0, "magnetic_order": "none"}, "notes_on_the_results": {"notes": ["The free electrons' plasma energy is 2.15 eV (1.3 across c and 3.2 along c). The plasmon is given for light polarised along c, where the crystal conducts best. That polarisation's ε₁ first rises through zero at 1.02 eV, but with an ε₂ of 15 that is too damped to count as a plasmon. The lowest zero that is sharp, or has little loss, is the plasmon at 12.27 eV.", "Up to 8 eV, the mean ε₂ of the transitions between bands has local peaks of 24 at 1.7 eV and 6.5 at 5.6 eV. For light polarised along c, the ε₂ of the transitions between bands is already over 1 at 0.3 eV, the lowest energy that is looked at, so no onset is given. A clear window, in which it stays under 1 just above the plasmon, is looked for only where the plasmon lies under 5 eV.", "At 633 nm, depending on the polarisation, it reflects 52% across c and 47% along c, a contrast of 5 points.", "Between 0.5 and 5 eV, a small sphere of it in water absorbs with its most prominent peak at 4.25 eV, where its cross-section for each volume is 85 μm² per μm³ and ε is −2.1 + 4.6i for the polarisation that absorbs most. The sphere's plasmon needs ε₁ near −3.5 and a small ε₂.", "From 4.39 eV to 5.14 eV, ε₁ is negative for one polarisation and positive for another, and that is the widest of several such stretches. But to count as hyperbolic it has to be larger in size than ε₂ in both, and no such range is 0.05 eV wide. Within that stretch it comes nearest at 4.84 eV, where ε is −0.89 + 4.6i across c and 1.3 + 3.3i along c."]}, "run_times": {"this_property": ["r²SCAN single point with independent-particle optics (9 atoms, 360 k-points, 131 bands, k·p interpolation between the k-points): 58 s on 4 vCPUs (AMD EPYC)."]}}